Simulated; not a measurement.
{"material": "AlN with Ca on 16.7% of the cation sites and Hf on 16.7% of the cation sites, as a (0001) film at -2% biaxial strain", "series": ["AlN with 8 X on cation sites and 8 Hf on cation sites, in a cell of 48 formula units, as a film at -2% strain: the element X changes", "AlN with 8 Ca on cation sites and 8 X on cation sites, in a cell of 48 formula units, as a film at -2% strain: the element X changes", "AlN with n Ca on cation sites and n Hf on cation sites, in a cell of 48 formula units, as a film at -2% strain: the number n changes", "AlN with 8 Ca on cation sites and 8 Hf on cation sites, in a cell of 48 formula units, as a film: the strain changes"], "method": "Plane-wave PAW DFT in our DFT code, with static nuclei, in a neutral periodic cell of 48 formula units, Al32Ca8Hf8N48. Structures were searched with the learned potential PET-MAD, which also proposed the steps, and relaxed on r²SCAN+rVV10's forces at the k-point (¼, ¼, ¼). Values in r²SCAN, PBEsol and LDA are each relaxed again in that functional, on its own lattice, and HSE06's are single points on the r²SCAN+rVV10 structures. Energies, gaps and charges are taken on four k-points that include Γ, after a search for lower electronic states, which also tries spin in the main method, and in the others if the gap is narrow. A gap is between the last filled and the first empty level there, a defect's included. The smooth cutoff is centred at 570 eV, or 510 eV in HSE06. The film is a bulk cell with no surfaces, whose plane is held at this strain from the same composition's stress-free wurtzite phase (positive is tensile). Its height is free. The cations are in one fixed quasi-random arrangement. Coordinations are Hoppe's effective ones, with their weighted bond lengths. The dopants' and vacancies' sites aren't searched again in the reversed state, so it can differ in energy. Uniform reversal is a climbing elastic band on which the columns of atoms along c are held in step. The atoms are otherwise free. A barrier is its top over the starting state. That top wasn't tested for a second unstable direction, so a lower way may lie beside it. The polarisation is half the charge that a reversal moves along c, by Berry phases. Those phases, and the images' and the reversed state's energies, are at (¼, ¼, ¼). The steepest slope is the field along c at which the band's own path would run downhill throughout. Nothing is relaxed in a field, so it only estimates the intrinsic coercive field. Real films switch by nuclei and moving walls, at lower fields. The free path holds no atoms, and its barrier depends on the cell's size. It was searched with PET-MAD, on which its way between the saddles rests. The other methods have only the saddle that is highest in the main one.", "known_errors": ["The checks against measurements give mean differences, for r²SCAN+rVV10 unless another method is named. Our marks were set beforehand. A value's is in brackets, and changes between compositions or stresses have to be within 50% of their size, with 80% going the right way.", "The polarisation, against the remanent one of AlScN, AlBN, AlYN, AlGdN, GaScN and ZnMgO films: 7% off on 15 values (mark 10%); the changes are 37% off; 6 of 6 go the right way. This met our marks.", "The steepest slope of a uniform reversal's energy against its polarisation, in stress-free cells, against alloy films' coercive fields: 4.0 times as large on 9 values (mark 50%). This missed our marks. In clamped AlScN it's 6 times. Films switch by nuclei and moving walls.", "That slope's relative changes, against those of coercive fields: the changes are 39% off; 12 of 14 go the right way. This met our marks.", "Barriers have no measured values. Other dopants weren't checked, nor the effects of vacancies.", "VASP's r²SCAN+rVV10 differs by 1% on 6 barriers (of 228 meV per formula unit on average).", "In undoped crystals, on 24 barriers (of 409 meV per formula unit on average), the differences from the RPA are 3% for r²SCAN+rVV10, 4% for r²SCAN, 8% for PBEsol, 4% for LDA and 2% for HSE06.", "The free path is searched twice, the second time harder, and the lower sound one is kept. ", "Our DFT code warns that the Berry phases' mesh is coarse, but 2×2×4 k-points changed 7 polarisations by 0.2% at most.", "Another quasi-random arrangement of the dopants changed 12 uniform barriers by 4% on average, and 19 meV per formula unit at most."], "starting_state": {"r²SCAN+rVV10": {"a_A": 3.232, "c_A": 5.244, "c_over_a": 1.622, "mean_u": 0.3809, "least_and_most_buckling_of_a_column_A": [0.29, 0.8], "volume_per_cation_site_A3": 23.72, "by_element": {"Al": {"coordination": 3.9, "bond_A": 1.897, "bader_charge_e": 2.49}, "Ca": {"coordination": 4.0, "bond_A": 2.261, "bader_charge_e": 1.42}, "Hf": {"coordination": 4.0, "bond_A": 2.035, "bader_charge_e": 2.29}, "N": {"coordination": 3.5, "bond_A": 1.931, "bader_charge_e": -2.28}}, "mean_stress_in_the_plane_GPa": -6.0}, "gap_eV": {"r²SCAN+rVV10": 2.18, "HSE06": 2.95}}, "uniform_reversal": {"by the layered hexagonal structure": {"motion": "Each buckled layer flattens, and buckles the other way.", "barrier_meV_per_formula_unit": {"r²SCAN+rVV10": 447.6, "r²SCAN": 449.5, "PBEsol": 395.7, "LDA": 398.3, "HSE06": 448.0}, "polarisation_uC_per_cm2": {"r²SCAN+rVV10": 123.7, "r²SCAN": 123.4, "PBEsol": 123.0, "LDA": 124.7}, "steepest_slope_as_a_field_there_and_back_MV_per_cm": {"r²SCAN+rVV10": [36.2, 36.5], "r²SCAN": [37.5, 37.7], "PBEsol": [35.3, 34.3], "LDA": [36.7, 36.2]}, "reversed_state's_energy_meV_per_formula_unit": {"r²SCAN+rVV10": -15.5, "r²SCAN": -14.0, "PBEsol": -13.7, "LDA": -15.3}, "r²SCAN+rVV10": {"anions'_mean_travel_against_the_cations_A": 1.238, "effective_charge_of_an_anion_over_that_travel_e": -2.96, "images": {"charge_switched_uC_per_cm2": [0.0, 3.1, 10.8, 27.0, 52.8, 86.8, 122.0, 158.5, 193.2, 220.4, 237.2, 244.9, 247.4], "energy_meV_per_formula_unit": [0.0, 9.6, 46.4, 126.3, 260.8, 397.8, 447.2, 395.2, 256.4, 115.9, 30.5, -6.9, -15.5], "largest_force_left_eV_per_A": 0.04}}, "top": {"r²SCAN+rVV10": {"a_A": 3.232, "c_A": 4.864, "c_over_a": 1.505, "mean_u": 0.4987, "least_and_most_buckling_of_a_column_A": [-0.02, 0.05], "volume_per_cation_site_A3": 22.0, "by_element": {"Al": {"coordination": 3.3, "bond_A": 1.816, "bader_charge_e": 2.5}, "Ca": {"coordination": 4.1, "bond_A": 2.19, "bader_charge_e": 1.38}, "Hf": {"coordination": 4.0, "bond_A": 2.021, "bader_charge_e": 2.32}, "N": {"coordination": 3.0, "bond_A": 1.856, "bader_charge_e": -2.28}}, "mean_stress_in_the_plane_GPa": -31.3}, "gap_eV": {"r²SCAN+rVV10": 1.6, "HSE06": 2.28}}}}, "lowest_free_path_found": {"search": "PET-MAD relaxed 10 paths, towards 1 reversed state. The one that was kept, by its r²SCAN+rVV10 top, began as the route by the layered hexagonal structure, taken by single columns. It has 20 high summits in PET-MAD, of which r²SCAN+rVV10 refined 1.", "barrier_meV_per_formula_unit": {"r²SCAN+rVV10": 38.9, "r²SCAN": 36.9, "PBEsol": 38.2, "LDA": 40.2, "HSE06": 34.8}, "r²SCAN+rVV10": {"barrier_eV_per_cell": 1.87, "barrier_over_the_lowest_uniform_one": 0.09, "columns_at_the_top": {"under a fifth of the way": 6, "on their way": 1, "over four fifths of the way": 17}}, "top": {"r²SCAN+rVV10": {"a_A": 3.232, "c_A": 5.278, "c_over_a": 1.633, "mean_u": 0.5601, "least_and_most_buckling_of_a_column_A": [-0.79, 0.82], "volume_per_cation_site_A3": 23.87, "by_element": {"Al": {"coordination": 3.8, "bond_A": 1.886, "bader_charge_e": 2.49}, "Ca": {"coordination": 4.1, "bond_A": 2.302, "bader_charge_e": 1.44}, "Hf": {"coordination": 4.0, "bond_A": 2.04, "bader_charge_e": 2.3}, "N": {"coordination": 3.4, "bond_A": 1.919, "bader_charge_e": -2.28}}, "mean_stress_in_the_plane_GPa": -7.0}, "gap_eV": {"r²SCAN+rVV10": 2.28, "HSE06": 3.09}}}, "changes": {"from": "AlN with Ca on 16.7% of the cation sites and Hf on 16.7% of the cation sites, as a (0001) film at 0% biaxial strain", "the barrier to uniform reversal by the layered hexagonal structure, in meV per formula unit": {"r²SCAN+rVV10": 135.3, "r²SCAN": 129.1, "PBEsol": 122.7, "LDA": 127.0, "HSE06": 131.9, "methods_agree_on_the_sign": "yes"}, "the barrier on the lowest free path found, in meV per formula unit": {"r²SCAN+rVV10": -0.6, "r²SCAN": 0.2, "PBEsol": -0.9, "LDA": -1.2, "HSE06": 0.1, "methods_agree_on_the_sign": "too close to tell"}, "the polarisation that reverses by the layered hexagonal structure, in μC/cm²": {"r²SCAN+rVV10": 11.5, "r²SCAN": 11.0, "PBEsol": 11.7, "LDA": 12.4, "methods_agree_on_the_sign": "yes"}}, "r²SCAN+rVV10_structure_at_the_top_by_the_layered_hexagonal_structure": {"cell_A": [[9.696, 0.0, 0.0], [0.0, 11.196, 0.0], [0.0, 0.0, 9.728]], "fractional_positions": {"Al": "0.0151 0.0271 0.9786; 0.1647 0.2547 0.9728; 0.9995 0.1612 0.2571; 0.9934 0.0012 0.4558; 0.1595 0.2545 0.4683; 0.9940 0.1718 0.6808; 0.1494 0.4221 0.7041; 0.9880 0.6858 0.1957; 0.1683 0.9292 0.2267; 0.9852 0.5045 0.4629; 0.9811 0.6687 0.7364; 0.1639 0.9232 0.7187; 0.3322 0.1605 0.2313; 0.4977 0.4009 0.2370; 0.5051 0.2464 0.4906; 0.3303 0.4993 0.9633; 0.5057 0.7185 0.9556; 0.5145 0.9206 0.2584; 0.5195 0.7435 0.4784; 0.5242 0.9042 0.6901; 0.8401 0.2439 0.9718; 0.6617 0.1617 0.2352; 0.6827 0.0000 0.4816; 0.8246 0.2449 0.4682; 0.6742 0.1608 0.7230; 0.8426 0.4075 0.7096; 0.6634 0.4825 0.9451; 0.8359 0.9297 0.2061; 0.6758 0.4977 0.4954; 0.8241 0.7560 0.4870; 0.6844 0.6607 0.7213; 0.8535 0.9275 0.7175", "Ca": "0.1610 0.4127 0.2213; 0.3684 0.9838 0.9766; 0.3417 0.0034 0.4772; 0.3111 0.1516 0.7243; 0.4959 0.4148 0.7166; 0.3342 0.6908 0.7197; 0.6716 0.0053 0.9562; 0.7952 0.7763 0.9542", "Hf": "0.9931 0.4996 0.9677; 0.1572 0.7677 0.9572; 0.1491 0.7525 0.4797; 0.4962 0.2502 0.9699; 0.3359 0.6736 0.2190; 0.3314 0.4953 0.4768; 0.8271 0.4065 0.2263; 0.6722 0.6609 0.2195", "N": "0.9961 0.0030 0.2346; 0.1644 0.2260 0.2481; 0.9917 0.1664 0.4680; 0.1406 0.4220 0.4602; 0.0186 0.0150 0.6995; 0.1362 0.2681 0.6919; 0.0049 0.1848 0.9701; 0.1749 0.4160 0.9684; 0.9765 0.5261 0.1940; 0.1520 0.7593 0.2149; 0.9751 0.6612 0.4692; 0.1484 0.9186 0.4369; 0.9907 0.5049 0.7363; 0.1271 0.7655 0.7198; 0.9879 0.6746 0.9627; 0.1584 0.9327 0.0081; 0.3480 0.9955 0.2312; 0.4954 0.2431 0.2106; 0.3338 0.1983 0.4729; 0.5192 0.4090 0.4786; 0.3441 0.9471 0.7204; 0.5141 0.2280 0.7481; 0.3149 0.1716 0.9806; 0.4913 0.4272 0.9680; 0.3549 0.5007 0.2450; 0.5082 0.7592 0.2499; 0.3400 0.6784 0.4588; 0.5341 0.9044 0.4730; 0.3035 0.5041 0.6895; 0.5375 0.7421 0.6860; 0.3318 0.6599 0.9844; 0.5386 0.8648 0.9749; 0.6737 0.0004 0.2333; 0.8332 0.2318 0.2434; 0.6611 0.1633 0.4538; 0.8337 0.4117 0.4611; 0.6785 0.0016 0.7034; 0.8281 0.2479 0.6972; 0.6796 0.1860 0.0024; 0.8210 0.4031 0.9759; 0.6521 0.4815 0.2267; 0.8354 0.7705 0.2196; 0.6779 0.6549 0.4483; 0.8424 0.9165 0.4957; 0.6956 0.5027 0.7129; 0.8298 0.7563 0.7106; 0.6536 0.6320 0.9891; 0.8741 0.9462 0.9273"}}, "run_times": ["one route's r²SCAN+rVV10 relaxations and elastic bands in our DFT code, with starts and steps from PET-MAD (96 atoms): 1,474 s on 8 vCPUs (AMD EPYC 9755).", "a search for paths with PET-MAD, and its r²SCAN+rVV10 saddles in our DFT code, 2 runs (96 atoms): 2,002 to 6,240 s each on 16 vCPUs (Intel Xeon 6975P-C).", "r²SCAN+rVV10 single points in our DFT code, with a search for lower electronic states and Bader charges (96 atoms): 553 s on 8 vCPUs (AMD EPYC 9755).", "the phases, bands and saddle relaxed again in r²SCAN, in our DFT code, with steps from PET-MAD (96 atoms): 837 s on 8 vCPUs (AMD EPYC 9755).", "r²SCAN single points in our DFT code, with a search for lower electronic states (96 atoms): 271 s on 8 vCPUs (AMD EPYC 9755).", "the phases, bands and saddle relaxed again in PBEsol, in our DFT code, with steps from PET-MAD (96 atoms): 833 s on 8 vCPUs (AMD EPYC 9755).", "PBEsol single points in our DFT code, with a search for lower electronic states (96 atoms): 68 s on 8 vCPUs (AMD EPYC 9755).", "the phases, bands and saddle relaxed again in LDA, in our DFT code, with steps from PET-MAD (96 atoms): 1,337 s on 8 vCPUs (AMD EPYC 9755).", "LDA single points in our DFT code, with a search for lower electronic states (96 atoms): 48 s on 8 vCPUs (AMD EPYC 9755).", "HSE06 single points in our DFT code, with a search for lower electronic states (96 atoms): 30 s on one H100.", "r²SCAN+rVV10 single points in our DFT code, with a search for lower electronic states and Berry phases (96 atoms): 510 s on 8 vCPUs (AMD EPYC 9755).", "r²SCAN single points in our DFT code, with a search for lower electronic states and Berry phases (96 atoms): 575 s on 8 vCPUs (AMD EPYC 9755).", "PBEsol single points in our DFT code, with a search for lower electronic states and Berry phases (96 atoms): 143 s on 8 vCPUs (AMD EPYC 9755).", "LDA single points in our DFT code, with a search for lower electronic states and Berry phases (96 atoms): 121 s on 8 vCPUs (AMD EPYC 9755)."]}